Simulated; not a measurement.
{"formula": "La15Y4Sc", "space_group": "P4/mmm", "property": "magnetic ground state among collinear orders", "method": {"name": "r²SCAN", "program": "dft", "known_error": "On metals with no moment on V to Ni or in an f shell in our tests, it told rightly whether a magnet has a net moment or is an antiferromagnet in 4 of 7, gave moments to 7 of 18 that have no magnetic order, and made weak magnets' moments several times too large. Its competing phases and elements may have used any of our builds. Put on one zero, their energies agreed within 0.13 meV per atom in nine of ten, but about one magnetic run in fifty ended in another state."}, "notes": ["The moments are spins alone, and a site's is that within a sphere whose radius is about 0.4 of its atom's shortest bond.", "A label such as Y1 counts that element's sites, in the structure's order.", "r²SCAN can give a metal moments that are too large, or that the real one lacks, and can choose the wrong order."], "caution": "Some of these results are doubtful; see the notes after them.", "values": {"magnetic_order": "antiferromagnetic", "kind_of_order_is_decided_in_this_method": true, "net_moment_μB_per_formula_unit": 0.0, "site_moments_μB": {"Y1": [0.07, -0.07], "Sc": [0.79, -0.79]}, "list_of_orders": [{"order": "the ground state's order (spins opposed in all of the Sc–Sc pairs at 5.27 Å)", "energy_meV_per_magnetic_atom": -241}, {"order": "another order (0.4 μB on only 1/3 of the La)", "energy_meV_per_magnetic_atom": -147}, {"order": "spins opposed in none of the Y2–Y2 pairs at 5.27 Å, none of the Sc–Sc pairs at 5.27 Å and all of the Sc–Y2 pairs at 10.37 Å (0.4 μB on only 2/3 of the La and 0.5 μB on only half of the Y)", "energy_meV_per_magnetic_atom": -14.8}, {"order": "parallel spins (0.3 μB on La and 0.2 μB on Y)", "energy_meV_per_magnetic_atom": 0}]}, "structure": {"cell": {"a": 5.302, "c": 26.177}, "sites": [["La", "1a", 0, 0, 0], ["La", "2e", 0, 0.5, 0.5], ["La", "2g", 0, 0, 0.1978], ["La", "2g", 0, 0, 0.3993], ["La", "4i", 0, 0.5, 0.0976], ["La", "4i", 0, 0.5, 0.2984], ["Y", "2h", 0.5, 0.5, 0.1979], ["Y", "2h", 0.5, 0.5, 0.3991], ["Sc", "1c", 0.5, 0.5, 0]], "relaxed_in": "r²SCAN", "starting_structure": "a calculated one from the Alexandria database"}, "ground_state": {"method": "r²SCAN", "program": "dft", "energy_above_hull_meV_per_atom": 8}, "notes_on_the_results": {"notes": ["By their coarse meshes of k-points, the list's energies can be several meV off.", "Spins are opposed in all of the Sc–Sc pairs at 5.30 Å and in none at 7.50 Å. The spins form alternating (110) layers, 3.7 Å apart.", "This is the lowest state found from 19 collinear starts. The list's distances and energies, per Sc, are from rougher runs with fewer k-points, on the structure relaxed from parallel spins. With the two compared states relaxed and with the full k-points, this state lies 252 meV per Sc below parallel spins. The list leaves out further states, from +69 up."]}}